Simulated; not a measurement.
{"material": "ScIn₃ on c-BN(110)", "family": "contacts to nitride semiconductors", "design": {"semiconductor": "c-BN", "face": "(110)", "contact": "ScIn3"}, "name": "ScIn₃ on c-BN(110)", "semiconductor": "c-BN", "semiconductor_face": "(110)", "contact": "ScIn3", "contact_structure": "relaxed from COD 1539387", "contact_space_group": "Pm-3m", "spin": "none, so any magnetic order is left out", "terminating_element": null, "segregated_element": null, "method": "Periodic cells of alternating semiconductor and contact, each with two interfaces and its own orientation of the contact, which takes the strain. The learned potential PET-MAD chose each cell's endings and arrangement. Our DFT code then relaxed all but the semiconductor's middle in r²SCAN (PAW, 480 eV). A barrier joins r²SCAN's Fermi level to the bulk's HSE06 band edges through the electrostatic potential in that middle, with spin–orbit coupling in the valence edge. It and the interface energy are means of the cell's two interfaces. The interface energy is against the bulk semiconductor and the strained contact, whose strain energy is the learned potential's, at the chemical potentials given, which are in the middle of any range that is left free, and against the pure element for any added atoms. That with no reservoir has each cell at the potentials that favour it least, of those that the two crystals allow. A relaxation has settled once its forces are under 0.12 eV/Å and the next step promises under 0.03 eV, or once they are under 0.35 eV/Å and two steps have gained under 0.03 eV.", "check_against_measurements": {"summary": "This method failed its comparison with measurements on such contacts. Against published electron barriers of 13 contacts on GaN and AlN, it was 1.16 eV off (root mean square), though studies of n-type and p-type layers differ by more than that among themselves. Within one study, the difference between two contacts was 1.00 eV off, which is worse than the 0.42 eV of predicting none. AlGaN₂, BN, most compounds and interface energies are unchecked. That comparison came before the search was made to favour stoichiometric faces, and a rerun of most of its cases was still worse than predicting none. The calculated gaps of GaN and AlN are 3.15 and 5.61 eV, against a measured 3.43 (Liu et al., MRS Proceedings) and 6.02 (Physical Review B 82, 075208, 2010). So these values are this method's, and aren't known to be a real contact's.", "properties": {}}, "notes": ["with one cell, the barrier is that of the arrangement found, and another search could give a different one", "every interface is clean and at 0 K; the search lets the outer 3 to 4 Å of each crystal mix, which for a reactive metal can take up most or all of the contact, as that may be only 11 Å thick", "the search is short and can miss the lowest arrangement, and the barriers have no image lowering or band bending", "the k-mesh is shifted to leave out the zone's centre, so states at a band's very edge aren't sampled; a negative barrier means that the Fermi level lies in the band, and its size is rough", "VASP supplied the band edges' small steps from the k-mesh to the true extrema, and the spin–orbit shift", "in choosing the cells, any more or less N than a stoichiometric face has was priced at whichever end of the semiconductor's range of chemical potentials favours it least"], "electron_barrier_eV": 2.23, "hole_barrier_eV": 3.55, "hse06_band_gap_eV": 5.78, "interface_energy_J_per_m2": 3.07, "interface_energy_with_no_reservoir_J_per_m2": 3.39, "values_are": "means over the cells", "cells_without_a_result": 0, "barrier_standard_error_eV": 0.27, "barrier_standard_error_is": "from the 0.27 eV by which such a contact's cells usually scatter", "chemical_potentials_against_the_elements_eV": {"B": -1.32, "N": -1.32, "Sc": -0.81, "In": -0.27}, "cells": [{"contact_face": "(110)", "contact_strains_percent": [-1.4, -1.4], "area_angstrom2": 27.7, "formula": "B48In11N48Sc5", "electron_barrier_eV": 2.23, "hole_barrier_eV": 3.55, "interface_energy_J_per_m2": 3.07, "k_mesh": [6, 4, 1], "largest_force_eV_per_angstrom": 0.167, "relaxation_settled": true, "thickest_mixed_layer_angstrom": 0.0, "contact_atoms": 16, "contact_atoms_over_3.6_angstrom_from_the_semiconductors": 10, "structure_from_the_learned_potential": {"lattice_angstrom": [[2.555, 3.613, 0.0], [-5.11, 3.613, 0.0], [1.242, -1.792, 35.476]], "species": ["In", "Sc", "In", "In", "Sc", "N", "N", "N", "B", "B", "B", "N", "N", "B", "N", "B", "B", "N", "N", "N", "B", "B", "B", "N", "N", "N", "B", "B", "B", "N", "N", "B", "N", "B", "B", "N", "N", "N", "B", "B", "B", "N", "N", "N", "B", "B", "B", "N", "N", "N", "B", "B", "B", "N", "N", "N", "B", "B", "B", "N", "N", "N", "B", "B", "B", "N", "N", "N", "B", "B", "B", "B", "B", "B", "N", "N", "N", "N", "B", "B", "N", "B", "N", "B", "B", "B", "N", "N", "N", "B", "B", "B", "N", "N", "N", "B", "B", "B", "N", "N", "N", "Sc", "In", "In", "Sc", "In", "In", "In", "Sc", "In", "In", "In"], "cartesian_positions_angstrom": [[-1.275, 3.057, -14.548], [-3.842, 4.876, -14.546], [-1.361, 5.787, -12.911], [1.36, 3.95, -12.791], [-1.3, 3.068, -11.557], [-0.022, 2.592, -9.62], [-2.528, 2.614, -9.609], [-2.555, 6.226, -9.6], [-1.284, 5.568, -9.39], [1.29, 1.949, -9.371], [-1.277, 1.896, -9.324], [-3.828, 4.46, -8.352], [-1.271, 4.479, -8.35], [-2.546, 7.183, -8.321], [1.28, 4.438, -8.326], [-2.541, 3.598, -8.299], [-0.009, 3.588, -8.299], [-0.008, 2.691, -7.031], [-2.551, 2.695, -7.034], [-2.553, 6.308, -7.031], [1.278, 1.801, -6.988], [-1.277, 5.42, -6.992], [-1.279, 1.79, -6.978], [-3.833, 4.5, -5.749], [-1.277, 4.51, -5.75], [-1.276, 0.884, -5.742], [-2.55, 3.605, -5.737], [-0.004, 3.607, -5.733], [-5.106, 3.598, -5.735], [-0.003, 2.702, -4.48], [-2.551, 2.699, -4.476], [-1.277, 5.419, -4.457], [-2.556, 6.314, -4.473], [1.276, 1.805, -4.459], [-1.274, 1.8, -4.456], [-1.278, 4.517, -3.194], [-3.832, 4.517, -3.194], [-1.278, 0.903, -3.194], [-2.555, 3.613, -3.194], [-5.11, 3.613, -3.194], [0.0, 3.613, -3.194], [-2.555, 2.71, -1.916], [-2.555, 6.323, -1.916], [0.0, 2.71, -1.916], [-1.278, 5.42, -1.916], [1.278, 1.807, -1.916], [-1.278, 1.807, -1.916], [-1.278, 4.517, -0.639], [-3.832, 4.517, -0.639], [-1.278, 0.903, -0.639], [-2.555, 3.613, -0.639], [0.0, 0.0, -0.639], [0.0, 3.613, -0.639], [-2.555, 2.71, 0.639], [-2.555, 6.323, 0.639], [0.0, 2.71, 0.639], [-1.278, 5.42, 0.639], [-3.832, 5.42, 0.639], [-1.278, 1.807, 0.639], [-1.278, 4.517, 1.916], [-3.832, 4.517, 1.916], [-1.278, 0.903, 1.916], [-2.555, 3.613, 1.916], [-5.11, 3.613, 1.916], [0.0, 3.613, 1.916], [-2.555, 2.71, 3.194], [-2.555, 6.323, 3.194], [0.0, 2.71, 3.194], [-1.278, 5.42, 3.194], [1.278, 1.807, 3.194], [-1.278, 1.807, 3.194], [-0.003, 0.005, 4.457], [-2.554, 3.614, 4.458], [0.001, 3.613, 4.457], [1.272, 4.514, 4.477], [-3.832, 4.507, 4.471], [-1.276, 4.506, 4.472], [-2.563, 6.311, 5.743], [1.273, 1.792, 5.73], [-1.278, 1.805, 5.736], [-2.56, 2.7, 5.747], [-1.281, 5.41, 5.73], [0.002, 2.7, 5.745], [-0.011, -0.002, 6.972], [-0.001, 3.614, 6.984], [-2.563, 3.608, 6.989], [-1.282, 4.498, 7.022], [-1.282, 0.898, 7.031], [-3.845, 4.495, 7.028], [1.263, 1.787, 8.286], [-1.279, 1.798, 8.298], [-1.281, 5.387, 8.309], [-2.564, 6.253, 8.31], [-0.004, 2.668, 8.34], [-2.562, 2.66, 8.352], [-0.004, 0.089, 9.314], [-0.011, 3.768, 9.374], [-2.557, 3.764, 9.368], [-1.285, 4.427, 9.585], [1.304, 4.424, 9.603], [-3.869, 4.414, 9.61], [-0.04, 1.27, 11.558], [-2.504, 5.769, 12.797], [-0.113, 3.997, 12.897], [-2.601, 3.087, 14.54], [-0.036, 1.268, 14.549], [-2.602, 5.798, 16.109], [-0.039, 3.981, 16.125], [-0.037, 1.273, 17.735], [-2.598, 3.083, 17.737], [-0.037, 3.98, 19.347], [-2.604, 5.796, 19.366]]}, "structure_relaxed_in_r2scan": {"lattice_angstrom": [[2.555, 3.613, 0.0], [-5.11, 3.613, 0.0], [1.264, -1.828, 34.855]], "species": ["In", "Sc", "In", "In", "Sc", "N", "N", "N", "B", "B", "B", "N", "N", "B", "N", "B", "B", "N", "N", "N", "B", "B", "B", "N", "N", "N", "B", "B", "B", "N", "N", "B", "N", "B", "B", "N", "N", "N", "B", "B", "B", "N", "N", "N", "B", "B", "B", "N", "N", "N", "B", "B", "B", "N", "N", "N", "B", "B", "B", "N", "N", "N", "B", "B", "B", "N", "N", "N", "B", "B", "B", "B", "B", "B", "N", "N", "N", "N", "B", "B", "N", "B", "N", "B", "B", "B", "N", "N", "N", "B", "B", "B", "N", "N", "N", "B", "B", "B", "N", "N", "N", "Sc", "In", "In", "Sc", "In", "In", "In", "Sc", "In", "In", "In"], "cartesian_positions_angstrom": [[-1.212, 3.302, -14.26], [-3.774, 5.093, -14.238], [-1.343, 6.045, -12.564], [1.441, 4.211, -12.528], [-1.235, 3.352, -11.332], [-0.023, 2.65, -9.56], [-2.514, 2.687, -9.578], [-2.578, 6.303, -9.573], [-1.288, 5.551, -9.591], [1.289, 2.002, -9.365], [-1.287, 1.92, -9.334], [-3.831, 4.505, -8.334], [-1.271, 4.522, -8.327], [-2.554, 7.223, -8.347], [1.268, 4.489, -8.294], [-2.536, 3.629, -8.337], [-0.02, 3.629, -8.313], [-0.003, 2.711, -7.016], [-2.556, 2.719, -7.021], [-2.551, 6.329, -7.019], [1.283, 1.816, -7.01], [-1.277, 5.428, -7.034], [-1.283, 1.816, -6.997], [-3.83, 4.517, -5.75], [-1.275, 4.519, -5.748], [-1.279, 0.905, -5.743], [-2.551, 3.615, -5.748], [-0.002, 3.616, -5.742], [-5.108, 3.614, -5.749], [-0.0, 2.711, -4.467], [-2.555, 2.711, -4.468], [-1.278, 5.422, -4.47], [-2.554, 6.326, -4.47], [1.279, 1.809, -4.468], [-1.278, 1.808, -4.465], [-1.278, 4.517, -3.194], [-3.832, 4.517, -3.194], [-1.278, 0.903, -3.194], [-2.555, 3.613, -3.194], [-5.11, 3.613, -3.194], [0.0, 3.613, -3.194], [-2.555, 2.71, -1.916], [-2.555, 6.323, -1.916], [0.0, 2.71, -1.916], [-1.278, 5.42, -1.916], [1.278, 1.807, -1.916], [-1.278, 1.807, -1.916], [-1.278, 4.517, -0.639], [-3.832, 4.517, -0.639], [-1.278, 0.903, -0.639], [-2.555, 3.613, -0.639], [0.0, 0.0, -0.639], [0.0, 3.613, -0.639], [-2.555, 2.71, 0.639], [-2.555, 6.323, 0.639], [0.0, 2.71, 0.639], [-1.278, 5.42, 0.639], [-3.832, 5.42, 0.639], [-1.278, 1.807, 0.639], [-1.278, 4.517, 1.916], [-3.832, 4.517, 1.916], [-1.278, 0.903, 1.916], [-2.555, 3.613, 1.916], [-5.11, 3.613, 1.916], [0.0, 3.613, 1.916], [-2.555, 2.71, 3.194], [-2.555, 6.323, 3.194], [0.0, 2.71, 3.194], [-1.278, 5.42, 3.194], [1.278, 1.807, 3.194], [-1.278, 1.807, 3.194], [0.002, 0.0, 4.465], [-2.555, 3.612, 4.47], [0.0, 3.613, 4.473], [1.279, 4.515, 4.467], [-3.831, 4.518, 4.468], [-1.278, 4.515, 4.468], [-2.556, 6.318, 5.739], [1.275, 1.804, 5.746], [-1.275, 1.801, 5.749], [-2.554, 2.702, 5.747], [-1.277, 5.413, 5.749], [0.001, 2.704, 5.747], [-0.007, 0.002, 6.992], [0.001, 3.617, 7.029], [-2.551, 3.613, 7.008], [-1.277, 4.513, 7.02], [-1.278, 0.908, 7.025], [-3.836, 4.509, 7.017], [1.255, 1.819, 8.311], [-1.259, 1.819, 8.339], [-1.276, 5.416, 8.342], [-2.566, 6.291, 8.291], [0.004, 2.714, 8.324], [-2.552, 2.697, 8.337], [-0.006, 0.11, 9.331], [-0.006, 3.739, 9.585], [-2.545, 3.81, 9.363], [-1.298, 4.49, 9.564], [1.322, 4.488, 9.578], [-3.856, 4.459, 9.561], [0.038, 1.532, 11.339], [-2.401, 6.006, 12.54], [-0.074, 4.226, 12.567], [-2.506, 3.274, 14.245], [0.052, 1.482, 14.265], [-2.514, 5.997, 15.813], [0.043, 4.177, 15.832], [0.032, 1.475, 17.431], [-2.524, 3.283, 17.431], [0.041, 4.173, 19.03], [-2.515, 5.992, 19.051]]}}], "notes_on_the_results": {"notes": ["the search could add or remove atoms at the chemical potentials given, as if from a reservoir, and the interface energy includes what that gained; had the two crystals been their only source, with pure elements left over, the same cells would give 3.39 J/m², or less if those elements reacted in turn"]}, "run_times": ["structure search with the learned potential PET-MAD (112 atoms): 545 s on 16 vCPUs (Intel Xeon).", "r²SCAN relaxation in our DFT code (112 atoms): 241 s on 16 vCPUs (Intel Xeon).", "r²SCAN single point in our DFT code (112 atoms): 299 s on 16 vCPUs (Intel Xeon)."]}